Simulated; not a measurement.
{"step": "Ti(NH)Br4* → Ti(HBr)NBr3*", "face": "TiN(100)", "about": "Part of a network of reactions for the thermal atomic layer deposition of TiN on itself. The slab was cut from the crystal at rev-vdW-DF2's lattice (a = 4.230 Å), and is 6.4 Å thick, with its lowest 50% of atoms held and N and Ti outermost. In rev-vdW-DF2 it had the lowest surface energy of 6 endings with the film's own formula, of 6 low-index faces that aren't polar, each in its smallest cell. In rev-vdW-DF2's tests of this slab with Cl, CO and an adatom, a finer k-mesh than the energies' moved an energy of adsorption by up to 0.03 eV (1.4%), a wider cell (where the site was the same) by 0.010 eV (0.5%), and more held layers by 0.12 eV (6.2%), where the percentages are of those energies' mean size. Its low work function can bring the program's warning of density in the vacuum, but 7.5 Å more vacuum moved the energies of NH₃, NH₂ and Br by under 0.001 eV (0.1% of their binding). Vibrations are taken on a rigid slab, so by the reduced mass the stretch of a bond to one of its N, other than H's, can be a quarter or more too low.", "method": "Plane-wave PAW DFT in our DFT code. rev-vdW-DF2 made the structures and vibrations, from starts that learned potentials proposed, and r²SCAN+rVV10, optB88-vdW and RPBE are single points on those structures. optB88-vdW is close kin to rev-vdW-DF2, so their agreement shows little, and RPBE has no dispersion, so it binds large fragments too weakly. A star marks what is adsorbed. Each fragment is alone in its cell on a clean face, where a film that grows is crowded and rough. Energies are electronic, with no zero-point energy unless they say so. The slab is Ti48N48, with its lowest 48 atoms held, in a cell of 1.07 nm² by 25 Å, with a dipole correction. Its k-mesh is 2×2 shifted for structures and 3×3 for energies, which are extrapolated from a Gaussian smearing of 0.2 eV. Each energy had a search for lower electronic states. rev-vdW-DF2's also tested for a magnet, and the other methods have spin only where it found one. Wavenumbers are with the slab held still, so by the reduced mass the stretch of a bond to one of its atoms is too low, by up to about half where that atom is much the lighter. Reactants and products are each at their lowest found, and apart, from runs that aren't among those timed here. Atoms count as bonded within 1.22 times the sum of their covalent radii plus 0.1 Å, and hollows of different stacking aren't told apart.", "search": "The learned potential PET-MAD began 18 scans and 40 guesses with the bonds half made, and refined the lowest, which it also tried at 24 other places. Another learned potential climbed from 32 copies of the lowest tops. DFT tried 1 of the lowest paths, and a lower one may exist. Moves between sites and conformers are taken to be faster than the step. One calculator jumped between all these structures, which is the likely cause of any warning on its trajectory's energy.", "known_errors": ["Against 15 barriers of small molecules on Ru, Rh, Ir and NiAl, derived from measurements (three are those of functionals that match molecular beams, one of them RPBE), the mean absolute error was 0.41 eV (46% of the mean size) in rev-vdW-DF2, 0.50 (55%) in r²SCAN+rVV10, 0.35 (39%) in optB88-vdW and 0.16 (18%) in RPBE. On average rev-vdW-DF2 put the 7 from the gas 0.56 eV (77%) too low, the 5 splittings on the surface 0.29 eV (31%) too low and the 3 recombinations 0.28 eV (22%) too high. In rev-vdW-DF2, 29 differences between them of over 0.2 eV (0.87 on average) were 58% off, and 86% had the right sign. So rev-vdW-DF2 missed our pass mark (0.2 eV and 25%, with differences under 50% off and 85% right in sign). RPBE met it. Trends between faces are barely tested. No measured case had a halogen, a precursor or a large ligand, or was on Mo or a silicide.", "In all 26 whole reactions that were checked against tabulated enthalpies (of metal halides, carbonyls and RuO₄), all four methods put the way from the gaseous precursor to the film too far uphill, by a mean 1.6 to 1.9 eV a molecule (47% to 57% of the mean size). Their spread doesn't show this error, and how it's shared among the steps is unknown.", "A random 162 steps were searched again on PET-MAD alone, about three times as hard and from another seed. In rev-vdW-DF2 its top was over 0.1 eV lower (about 14% of a typical barrier) in 24, and that much higher in 11. Only 10 of the lower ones were converged saddles that lead to the products, and those were at most 0.5 eV lower.", "As a test of the program alone, VASP made r²SCAN+rVV10 single points on the same structures for 1099 steps of smaller fragments without spin. Its barriers differed from our DFT code's by a mean 0.004 eV (0.6% of their mean size), and by at most 0.03."], "outcome": "In DFT a rough band between a minimum of the reactants and one of the products showed no saddle above both, so the top is the highest minimum on it.", "top_above_the_reactants_eV": {"rev-vdW-DF2": 1.4, "r²SCAN+rVV10": 1.5, "optB88-vdW": 1.41, "RPBE": 1.31, "range": "0.19 eV, 14% of their mean size (0.10 eV without RPBE)"}, "reaction_energy_eV": {"rev-vdW-DF2": 1.39, "r²SCAN+rVV10": 1.5, "optB88-vdW": 1.41, "RPBE": 1.32, "range": "0.18 eV, 13% of their mean size (0.11 eV without RPBE)", "signs": "agree"}, "rates": {"about": "By transition-state theory, at kT/h over the highest in free energy of the top and the two sides, with no tunnelling, diffusion or count of equivalent paths. Where two fragments meet, a constant is per site, and is to be multiplied by both coverages. The adsorbate's atoms vibrate harmonically on a rigid slab, with imaginary modes and those under 50 cm⁻¹ raised to that, which understates the entropy of what is loosely bound.", "°C": [200, 300, 400], "forward": {"rev-vdW-DF2_zero_point_change_to_the_top_eV": -0.09, "rev-vdW-DF2_prefactor_over_the_top_at_300_°C_per_s": "1.0e+14", "log10_rate_constant_per_s": {"rev-vdW-DF2": [-0.2, 2.4, 4.2], "r²SCAN+rVV10": [-1.3, 1.5, 3.4], "optB88-vdW": [-0.3, 2.2, 4.1], "RPBE": [0.7, 3.1, 4.8], "range": [2.0, 1.6, 1.4], "range_without_RPBE": [1.1, 0.9, 0.8]}}, "backward": "In every method its free energy only falls, so it's at the theory's ceiling of kT/h, about 1e13 per s."}, "in_rev-vdW-DF2": {"apart": {"Ti(NH)Br4*": "Ti to 1 N and 4 Ti; Br to 1 Ti (×3); N to 1 Ti", "Ti(HBr)NBr3*": "Ti to 1 N and 4 Ti; Br to 1 Ti (×3); N to 1 Ti"}, "along_the_path": {"before": {"eV_against_the_top_on_the_structures_mesh": -1.4, "parting_N6–H7_Å": 1.02, "forming_Br4–H7_Å": 3.14, "bonded": "Ti to 1 N and 4 Ti; Br to 1 Ti (×3); N to 1 Ti"}, "top": {"eV_against_the_top_on_the_structures_mesh": 0.0, "parting_N6–H7_Å": 3.87, "forming_Br4–H7_Å": 1.44, "bonded": "Ti to 1 N and 4 Ti; Br to 1 Ti (×3); N to 1 Ti"}, "after": {"eV_against_the_top_on_the_structures_mesh": 0.0, "parting_N6–H7_Å": 3.87, "forming_Br4–H7_Å": 1.44, "bonded": "Ti to 1 N and 4 Ti; Br to 1 Ti (×3); N to 1 Ti"}}, "at_the_top": {"bonds_to_the_slab_Å": {"Ti1–N(s)": [2.06], "Ti1–Ti(s)": [2.79, 3.12, 3.13, 3.28], "Br2–Ti(s)": [2.67], "Br3–Ti(s)": [2.64], "Br5–Ti(s)": [2.66], "N6–Ti(s)": [1.84]}, "own_bonds_Å": {"Ti1–Br2": 2.59, "Ti1–Br3": 2.78, "Ti1–Br4": 2.97, "Ti1–Br5": 2.58, "Ti1–N6": 1.75, "Br4–H7": 1.44}, "bader_charge_e": -1.23, "bader_charges_e": {"Ti1": 1.74, "Br2": -0.62, "Br3": -0.65, "Br4": -0.11, "Br5": -0.61, "N6": -1.13, "H7": 0.14}, "work_function_eV": {"clean": 3.17, "with_it": 4.25}, "d_band_centre_of_the_bonded_atoms_when_clean_eV": 0.79, "largest_move_of_a_slab_atom_Å": 0.38, "wavenumbers_cm-1": "32 39 49 63 64 78 90 95 107 122 124 136 147 200 241 267 287 327 623 779 2487", "structure_Å": "Ti1 0.00 0.00 2.19; Br2 2.46 0.68 2.61; Br3 -0.53 2.70 2.61; Br4 -0.09 -0.18 5.16; Br5 -2.53 -0.31 2.61; N6 0.35 -1.71 2.04; H7 1.33 0.00 5.37; Ti(s) -0.47 2.39 -0.01; Ti(s) 2.11 0.66 -0.03; Ti(s) -2.19 -0.20 -0.03; Ti(s) 0.39 -1.93 0.22; N(s) -0.04 0.23 0.14"}}, "run_times": ["a search for a fragment's poses with the learned potential PET-MAD (103 atoms): 538 s on 16 vCPUs (AMD EPYC).", "a search for a step's saddles with the learned potential PET-MAD (103 atoms): 799 s on 16 vCPUs (Intel Xeon).", "rev-vdW-DF2 search for a saddle and its ends in our DFT code, with the learned potential PET-MAD choosing the steps (103 atoms): 1,156 s on 16 vCPUs (AMD EPYC).", "rev-vdW-DF2 relaxation of a slab in our DFT code (96 atoms): 72 s on 16 vCPUs (Intel Xeon).", "rev-vdW-DF2 single point on a slab in our DFT code, with a search for lower electronic states, 3 runs (96 to 103 atoms): 53 to 1,005 s each on 16 vCPUs (AMD EPYC, Intel Xeon).", "r²SCAN+rVV10 single point on a slab in our DFT code, with a search for lower electronic states, 2 runs (96 to 103 atoms): 141 to 426 s each on 16 vCPUs (AMD EPYC, Intel Xeon).", "optB88-vdW single point on a slab in our DFT code, with a search for lower electronic states, 2 runs (96 to 103 atoms): 53 to 78 s each on 16 vCPUs (AMD EPYC).", "RPBE single point on a slab in our DFT code, with a search for lower electronic states, 2 runs (96 to 103 atoms): 48 to 125 s each on 16 vCPUs (AMD EPYC, Intel Xeon).", "searches for saddles and their ends with a learned potential, and not DFT (103 atoms): 31 s on one shared H100.", "rev-vdW-DF2 force constants of an adsorbate by finite differences in our DFT code, 2 runs (103 atoms): 955 to 960 s each on 16 vCPUs (Intel Xeon)."]}